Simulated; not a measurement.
{"title": "SF₆ breaking its S–F bond, on bare IrO₂(110)", "sort": "an etchant's dissociation", "process": "chemical etching, by neutral molecules or atoms in a vacuum, with no ions, light or solvent", "equation": "the surface + SF₆(g) → 3 F (each on 1 Ir) + SF₃ (on 1 O)", "notation": "A star marks an atom that is bound to the rest of the solid, a dot a dangling bond, and (g) one molecule or atom in the gas.", "surface": "bare IrO₂(110).", "molecules": ["SF₆, sulfur hexafluoride"], "series": [{"series": "A molecule breaks one of its bonds on a bare surface (the surface: bare IrO₂(110))", "what_changes": "the etchant", "here": "SF₆"}, {"series": "A molecule breaks one of its bonds on a bare surface (the etchant: SF₆)", "what_changes": "the surface and its site", "here": "bare IrO₂(110)"}], "method": {"slab": "The slab was cut from the bulk crystal, with 3 trilayers. The lowest is held at the bulk's places. For this record DFT relaxed all but the 36 held atoms of the slab's 108 (Ir₃₆O₇₂), in a periodic cell of 11.40 by 11.40 Å at 113° (1.20 nm²) that is 25 Å high.", "dft": "Plane-wave PAW DFT, with a cutoff of 570 eV (around which the plane waves fade out), a 3×3 mesh of k-points centred on Γ, Gaussian smearing of 0.2 eV and a dipole correction. Each gas is one molecule in a box, at the same cutoff. Structures were converged on r²SCAN+rVV10's own forces, to 0.03 eV/Å unless a doubt says otherwise, by our optimiser, in which a learned potential only chooses the next point. Each energy is then a single point with a search for lower electronic states, magnetic ones included. The values in rev-vdW-DF2 and RPBE are such single points on r²SCAN+rVV10's structures, and not those methods' own minima or saddles. RPBE has no dispersion term, so can put a state that dispersion binds, as it does a large adsorbed molecule, far too high.", "search": "Paths were searched with the potential PET-MAD (PET-MAD-S 1.6, learned from r²SCAN without spin), with D3(BJ) added. From 4 choices of reacting atoms it relaxed 109 poses with the bonds half made, tried to climb from 21 of them to saddles, and drove the bonds from 10 other starts, and found 23 paths, repeats included. The choices were of these sorts: with only F drawn to Ir; with F drawn to Ir and S to O; with F drawn to Ir and S to Ir. 7 of the lowest paths were then tried in DFT. The record gives one that runs downhill from the gas if there is one, and otherwise the lowest, preferring those without side reactions. Each saddle has a negative curvature in DFT, and was followed down on both sides. A lower path, or another reaction altogether, may exist. Any barrier between the gas and the path's start wasn't searched for in DFT. Beside those counts, a second search from 36 new starts, with another learned potential, offered DFT two further paths. The lowest product was sought from poses of the whole gas, and then by 574 relaxations in another learned potential, with the fragments set down at random sites or as in like cases' products. DFT relaxed 4 of the forms that those searches gave. The times that are listed leave out those searches' runs on the potentials.", "zero_point_terms": "They are harmonic, from the vibrations of 18 atoms at and around the reacting bonds, with all the others held.", "warnings": "The optimiser's points go through the program's interface for dynamics, which can warn of a trajectory's energy whenever the search jumps to an unrelated structure. A real change of electronic state at a given structure shows against its single point, and is then listed as a doubt."}, "known_errors": ["This sort of step hasn't been checked against measurements. Where 17 saddles from the same search were set against experiments, mostly for small molecules on silicon and metals, r²SCAN+rVV10's energy from the gas was off by 0.38 eV on average (70% of their mean size), and too low in 16. In a related check of 14 measured bonds of H, O, Cl and I atoms to metals, r²SCAN+rVV10 overbound by a mean 12% (28% in the four with a halogen), where RPBE erred by 5%.", "In a random 44 steps with a whole barrier, a harder search from another seed moved that by a mean 0.04 eV (3%), and lowered no highest saddle by over 0.05 eV, but in two it found only a barrier 0.3 or 0.5 eV (5 or 48%) higher. Of eight with a partial or stray path, it lowered one by 1.05 eV (75% of those barriers' mean). Of 11 with no barrier, it gave a saddle in one. ", "Energies are electronic ones, extrapolated to no smearing, with no zero-point, thermal or entropy terms and no spin–orbit coupling. They hold for this slab and coverage, and the slab's size wasn't varied for this case."], "doubts": ["Some of these results are doubtful; see the notes after them."], "reacting_bonds": {"mechanism_searched": "One S–F bond parts. The halves were drawn towards open atoms of the surface, but are free to end anywhere, or to part further.", "site_and_mechanism": "with F drawn to Ir and S to Ir", "bonds_to_break": ["F110–S109"], "pairs_that_the_search_drew_together": ["Ir79–F110", "Ir80–S109"]}, "outcome": "One saddle was found on the path. The lowest product found with no other bond of the gas parted is F (on 1 Ir) + SF₅ (on 1 Ir and 1 O).", "values": [{"quantity": "barrier", "definition": "The energy of the saddle less that of the path's start.", "eV": {"r²SCAN+rVV10": 0.16, "rev-vdW-DF2": 0.0, "RPBE": 0.14}, "agreement": "The slab's 2 methods with dispersion span 0.16 eV, or 100% of r²SCAN+rVV10's value.", "zero_point_term_to_add_eV": {"r²SCAN+rVV10": -0.08}}, {"quantity": "saddle's energy from the gas", "definition": "The energy of the saddle less that of the reactants apart. It's negative where the saddle lies below the gas's level.", "eV": {"r²SCAN+rVV10": -0.53, "rev-vdW-DF2": -0.39, "RPBE": 0.53}, "agreement": "The slab's 2 methods with dispersion agree on the sign, and span 0.14 eV, or 26% of r²SCAN+rVV10's value. RPBE, without dispersion, has the opposite sign to r²SCAN+rVV10.", "zero_point_term_to_add_eV": {"r²SCAN+rVV10": -0.06}}, {"quantity": "reverse barrier", "definition": "The energy of the saddle less that of the path's end.", "eV": {"r²SCAN+rVV10": 3.7, "rev-vdW-DF2": 3.75, "RPBE": 3.73}, "agreement": "The slab's 2 methods with dispersion span 0.05 eV, or 1% of r²SCAN+rVV10's value.", "zero_point_term_to_add_eV": {"r²SCAN+rVV10": 0.0}}, {"quantity": "largest rise", "definition": "Each method's own largest rise from one state to a later one, between the reactants and the products, among the states that it calculated. In r²SCAN+rVV10 it's from the path's start to the saddle.", "eV": {"r²SCAN+rVV10": 0.16, "rev-vdW-DF2": 0.0, "RPBE": 0.53}, "agreement": "The slab's 2 methods with dispersion span 0.16 eV, or 100% of r²SCAN+rVV10's value.", "zero_point_term_to_add_eV": {"r²SCAN+rVV10": -0.08}}, {"quantity": "adsorption energy", "definition": "The energy of the path's start less that of the reactants apart. It's negative where the gas binds, before it reacts. Only places near the reacting sites were searched.", "eV": {"r²SCAN+rVV10": -0.69, "rev-vdW-DF2": -0.39, "RPBE": 0.39}, "agreement": "The slab's 2 methods with dispersion agree on the sign, and span 0.30 eV, or 43% of r²SCAN+rVV10's value. RPBE, without dispersion, has the opposite sign to r²SCAN+rVV10.", "zero_point_term_to_add_eV": {"r²SCAN+rVV10": 0.02}}, {"quantity": "reaction energy", "definition": "The energy of the path's end less that of the reactants apart. It's negative where the step releases energy. The product is the minimum in which this path ends, and may not be the lowest.", "eV": {"r²SCAN+rVV10": -4.23, "rev-vdW-DF2": -4.14, "RPBE": -3.21}, "agreement": "The slab's 2 methods with dispersion agree on the sign, and span 0.09 eV, or 2% of r²SCAN+rVV10's value. RPBE, without dispersion, has the same sign as r²SCAN+rVV10.", "zero_point_term_to_add_eV": {"r²SCAN+rVV10": -0.06}}, {"quantity": "reaction energy to the lowest product found, with no further reaction", "definition": "The energy of the same bond's splitting, to the lowest product of a separate search over sites and conformers, which a learned potential proposed and DFT relaxed. No path to that product was calculated. This case's series take this value. In it S109 is bonded to F113, F114, F111, F115, O103 and F112; F110 is bonded to Ir79. The path's own product is lower, but has reacted further.", "eV": {"r²SCAN+rVV10": -2.4, "rev-vdW-DF2": -1.9, "RPBE": -0.77}, "agreement": "The slab's 2 methods with dispersion agree on the sign, and span 0.50 eV, or 21% of r²SCAN+rVV10's value. RPBE, without dispersion, has the same sign as r²SCAN+rVV10."}], "rate_constants": {"about": "log₁₀ of rates in s⁻¹ over one saddle at one site, by harmonic transition-state theory. Each takes its method's energies, and r²SCAN+rVV10's quantum vibrations of the atoms that the zero-point terms cover, with those under 50 cm⁻¹ raised to that. The spread is that of the methods with dispersion. It isn't the whole error, since tunnelling, other paths, anharmonic motion and the other atoms' entropy are left out. None is given where a barrier is too low for the theory, or from a molecule that the method binds by under 3kT. They haven't been checked against measurements, and aren't rates of growth or etching.", "tables": [{"of": "From the path's start over the saddle. The molecule can desorb instead, so this doesn't rank gases by how readily they react.", "rates": [{"celsius": 25, "log10_per_second": {"r²SCAN+rVV10": 11.3, "rev-vdW-DF2": null, "RPBE": null}}]}, {"of": "Backwards from the path's end over the saddle.", "rates": [{"celsius": 25, "log10_per_second": {"r²SCAN+rVV10": -49.9, "rev-vdW-DF2": -50.8, "RPBE": -50.5}, "spread_in_decades": 0.9}, {"celsius": 250, "log10_per_second": {"r²SCAN+rVV10": -22.9, "rev-vdW-DF2": -23.5, "RPBE": -23.3}, "spread_in_decades": 0.6}, {"celsius": 600, "log10_per_second": {"r²SCAN+rVV10": -8.6, "rev-vdW-DF2": -8.9, "RPBE": -8.9}, "spread_in_decades": 0.3}]}]}, "notes": ["Where two minima follow each other on the path, the saddle between them wasn't located. They can differ in conformation or in bonding.", "In the potential, 1 of the 23 paths that were found reached the product with no saddle.", "In rev-vdW-DF2 the atoms' moments differ much from r²SCAN+rVV10's in the path's end.", "In RPBE the atoms' moments differ much from r²SCAN+rVV10's in the path's end."], "states": {"about": "All of these are r²SCAN+rVV10's, unless a key names another method. An atom's number is its place in the cell, and a bonded neighbour is any atom within about 1.3 times the sum of the covalent radii, which at a saddle can be a mere contact. Energies count from the surface before the step, with any arriving gas far away. An imaginary wavenumber is from DFT's curvature along a direction that the optimiser's model gave, so its size is a lower limit. Atoms' moments are Hirshfeld's. Where a molecule has no bound empty level, its LUMO is a state of its box. A d band's centre is taken from 10 eV below the Fermi level to 5 eV above. The dipole is the whole cell's, and is positive where its positive end is on top.", "in_order": [{"state": "the surface before the step", "is": "a minimum", "bonded_neighbours_Å": {"Ir79": "O67 1.92, O100 1.99, O101 1.99, O93 2.00, O91 2.00", "Ir80": "O68 1.92, O102 1.99, O101 1.99, O92 2.00, O91 2.00"}, "bader_charges_e": {"Ir79": 1.64, "Ir80": 1.64}, "work_function_eV": 6.09, "d_band_centres_from_the_fermi_level_eV": {"Ir79": -2.06, "Ir80": -2.06}, "dipole_e_Å": -0.02}, {"state": "the arriving gas", "is": "a molecule of SF₆", "lengths_Å": {"F110–S109": 1.57}, "bonded_neighbours_Å": {"S109": "F111 1.57, F115 1.57, F113 1.57, F114 1.57, F110 1.57, F112 1.57", "F110": "S109 1.57"}, "bader_charges_e": {"S109": 4.15, "F110": -0.69}, "homo_lumo_gap_eV": {"r²SCAN+rVV10": 8.23}}, {"state": "the path's start", "is": "a minimum", "energy_eV": -0.69, "lengths_Å": {"F110–S109": 1.66, "Ir79–F110": 2.28, "Ir80–S109": 4.12}, "bonded_neighbours_Å": {"Ir79": "O67 1.91, O101 1.99, O91 1.99, O100 2.00, O93 2.00, F110 2.28", "Ir80": "O68 1.92, O101 1.98, O102 1.99, O91 1.99, O92 2.00", "S109": "F112 1.56, F115 1.56, F113 1.56, F111 1.56, F114 1.59, F110 1.66", "F110": "S109 1.66, Ir79 2.28"}, "bader_charges_e": {"Ir79": 1.72, "Ir80": 1.66, "S109": 4.11, "F110": -0.66, "sum over the atoms from the gas": 0.02}, "work_function_eV": 5.47, "dipole_e_Å": 0.39}, {"state": "intermediate 1", "is": "a minimum", "energy_eV": -0.68, "lengths_Å": {"F110–S109": 1.63, "Ir79–F110": 2.43, "Ir80–S109": 3.81}}, {"state": "the saddle", "is": "a saddle", "energy_eV": -0.53, "lengths_Å": {"F110–S109": 1.75, "Ir79–F110": 2.2, "Ir80–S109": 3.7}, "imaginary_wavenumber_per_cm": 413, "bonded_neighbours_Å": {"Ir79": "O67 1.92, O91 1.98, O101 1.98, O93 2.00, O100 2.01, F110 2.20", "Ir80": "O68 1.92, O91 1.98, O101 1.98, O92 2.00, O102 2.01, F114 2.19", "S109": "F111 1.56, F115 1.56, F112 1.57, F113 1.57, F110 1.75, F114 1.76", "F110": "S109 1.75, Ir79 2.20"}, "bader_charges_e": {"Ir79": 1.75, "Ir80": 1.75, "S109": 3.64, "F110": -0.58, "sum over the atoms from the gas": -0.17}, "moments_muB": {"cell": -0.3, "Ir79": 0.0, "Ir80": 0.0, "S109": -0.07, "F110": -0.03}, "work_function_eV": 5.56, "dipole_e_Å": 0.33, "other_bonds_since_the_reactants": "Ir80–F114 formed"}, {"state": "the path's end", "is": "a minimum", "energy_eV": -4.23, "lengths_Å": {"F110–S109": 4.03, "Ir79–F110": 1.89, "Ir80–S109": 5.59}, "bonded_neighbours_Å": {"Ir79": "F110 1.89, O67 1.96, O93 1.99, O101 1.99, O100 1.99, O91 1.99", "Ir80": "F114 1.89, O68 1.96, O91 1.98, O102 1.99, O92 1.99, O101 1.99", "S109": "F113 1.55, F111 1.55, F115 1.62, O103 1.87", "F110": "Ir79 1.89"}, "bader_charges_e": {"Ir79": 1.96, "Ir80": 1.96, "S109": 2.62, "F110": -0.57, "sum over the atoms from the gas": -1.14}, "moments_muB": {"cell": 0.34, "Ir79": 0.25, "Ir80": 0.29, "S109": 0.0, "F110": 0.05}, "work_function_eV": 6.83, "dipole_e_Å": -0.54, "other_bonds_since_the_reactants": "Ir80–F114, Ir83–F112 and O103–S109 formed, and S109–F112 and S109–F114 parted"}]}, "structures": {"about": "Positions in Å of the reacting groups and the atoms that hold them, with the vacuum along +z. The minima and saddles are r²SCAN+rVV10's. The slab is periodic in its plane, so two bonded atoms may be printed a cell apart.", "the path's start": "O67 7.90 6.17 11.57; O68 10.59 4.46 11.56; Ir79 7.79 5.98 13.47; Ir80 10.41 4.22 13.45; Ir83 11.30 11.24 13.46; O91 9.78 6.11 13.57; O92 12.40 4.36 13.61; O93 7.15 7.87 13.60; O100 5.80 5.85 13.50; O101 8.43 4.09 13.45; O102 11.06 2.35 13.51; O103 9.56 8.64 14.71; S109 8.66 5.38 17.00; F110 7.67 5.82 15.75; F111 7.91 6.42 17.89; F112 9.67 6.48 16.55; F113 7.62 4.28 17.36; F114 9.39 4.34 16.04; F115 9.58 4.96 18.18", "the saddle": "O67 7.88 6.16 11.57; O68 10.55 4.38 11.57; Ir79 7.82 5.98 13.48; Ir80 10.41 4.25 13.48; Ir83 11.30 11.26 13.46; O91 9.79 6.13 13.54; O92 12.40 4.38 13.60; O93 7.16 7.87 13.60; O100 5.81 5.86 13.51; O101 8.43 4.10 13.43; O102 11.06 2.36 13.51; O103 9.57 8.65 14.71; S109 9.10 5.11 16.84; F110 7.93 5.64 15.65; F111 8.26 5.87 17.90; F112 9.96 6.39 16.51; F113 8.24 3.80 17.00; F114 10.05 4.23 15.64; F115 10.14 4.62 17.90", "the path's end": "O67 7.89 6.11 11.57; O68 10.50 4.36 11.56; Ir79 7.85 6.07 13.53; Ir80 10.48 4.31 13.52; Ir83 11.35 11.32 13.53; O91 9.84 6.19 13.54; O92 12.46 4.44 13.54; O93 7.20 7.95 13.55; O100 5.87 5.93 13.50; O101 8.49 4.19 13.50; O102 11.11 2.43 13.50; O103 9.62 8.70 14.76; S109 10.26 9.05 16.48; F110 7.78 6.06 15.42; F111 9.12 10.10 16.57; F112 11.32 11.23 15.45; F113 9.48 7.80 16.97; F114 10.49 4.27 15.41; F115 10.68 9.41 18.01"}, "notes_on_the_results": {"doubts": ["This thin slab shears by about 0.2 Å across its rows, which a thick one may not.", "By the path's end, S109–F112 and S109–F114 parted too. The search didn't ask for that, and the energies include it.", "The single point of the saddle has a force of 0.15 eV/Å, where the run that made its structure had 0.03. That run had no spin, and the single point has moments.", "The single point of the path's end has a force of 0.10 eV/Å, where the run that made its structure had 0.02. That run had no spin, and the single point has moments."]}, "run_times": ["search for the step's paths with the learned potential PET-MAD and D3(BJ) (115 atoms): 2,518 s on 16 vCPUs (AMD EPYC).", "starts for a second search with the learned potential PET-MAD and D3(BJ) (115 atoms): 513 s on 8 vCPUs (AMD EPYC).", "searches for saddles and their ends with a learned potential, and not DFT (115 atoms): 44 s on one shared H100.", "single points on a second search's paths with the learned potential PET-MAD and D3(BJ) (115 atoms): 132 s on 4 vCPUs (AMD EPYC).", "r²SCAN+rVV10 relaxation, with the learned potential PET-MAD choosing the steps, 8 runs (108 to 115 atoms): 142 to 565 s each on 16 vCPUs (AMD EPYC, AMD EPYC 9755, Intel Xeon 6975P-C).", "r²SCAN+rVV10 single point, with a search for lower electronic states, 12 runs (108 to 115 atoms): 1,038 to 9,082 s each on 16 vCPUs (AMD EPYC, AMD EPYC 9755, Intel Xeon, Intel Xeon 6975P-C).", "r²SCAN+rVV10 relaxation of a molecule in the DFT code, with the learned potential PET-MAD choosing the steps (7 atoms): 19 s on 8 vCPUs (AMD EPYC).", "r²SCAN+rVV10 single point of a molecule in the DFT code, with a search for lower electronic states (7 atoms): 17 s on 8 vCPUs (AMD EPYC).", "r²SCAN+rVV10 search for saddles and their ends in the DFT code, with the learned potential PET-MAD choosing the steps (115 atoms): 20,144 s on 16 vCPUs (AMD EPYC 9755).", "rev-vdW-DF2 single point, with a search for lower electronic states (115 atoms): 356 s on 32 vCPUs (Intel Xeon Platinum 8488C).", "RPBE single point, with a search for lower electronic states (115 atoms): 261 s on 32 vCPUs (Intel Xeon 6975P-C).", "rev-vdW-DF2 single point of a molecule in the DFT code, with a search for lower electronic states (7 atoms): 13 s on 8 vCPUs (AMD EPYC).", "RPBE single point of a molecule in the DFT code, with a search for lower electronic states (7 atoms): 8 s on 8 vCPUs (AMD EPYC).", "rev-vdW-DF2 single point, with a search for lower electronic states (108 atoms): 383 s on 16 vCPUs (AMD EPYC).", "RPBE single point, with a search for lower electronic states (108 atoms): 1,458 s on 16 vCPUs (Intel Xeon).", "rev-vdW-DF2 single points on 3 structures in the DFT code, with a search for lower electronic states (115 atoms): 1,117 s on 32 vCPUs (AMD EPYC 9755).", "RPBE single points on 3 structures in the DFT code, with a search for lower electronic states (115 atoms): 727 s on 32 vCPUs (AMD EPYC).", "r²SCAN+rVV10 force constants by finite differences in the DFT code, 4 runs (108 to 115 atoms): 4,980 to 9,610 s each on 16 vCPUs (AMD EPYC 9755).", "r²SCAN+rVV10 force constants by finite differences in the DFT code (7 atoms): 94 s on 8 vCPUs (AMD EPYC)."]}